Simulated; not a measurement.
{"formula": "Ca4Ta2O9", "space_group": "P6_3/m", "property": "electric field gradients and quadrupole couplings", "method": {"name": "r²SCAN", "program": "dft", "known_error": "In our tests on 74 crystals, 83 quadrupole couplings of various elements lay typically 10% from the measured ones, and within 25% four times in five, though small ones can be far off."}, "notes": ["The gradients are for atoms at rest. Vzz is the tensor's principal value of largest size. A coupling is the size of eQVzz/h, for the isotope's tabulated quadrupole moment Q (Stone, IAEA, INDC(NDS)-0833, 2021). A site's number counts its element's sites in the structure's order.", "Spin–orbit coupling is left out, which can move the gradients at and beside Ta. In our tests it moved some heavy elements' by next to nothing, and Bi's in Bi₂Se₃ by over half.", "The remaining notes are on the crystal's structure and ground state.", "In a wide-gap oxide of Ti, V, Nb, Ta, Mo or W, the gap in r²SCAN is typically 0 to 15% below the measured edge of absorption, by our tests."], "caution": "Some of these results are doubtful; see the notes after them.", "structure": {"cell": {"a": 5.655, "c": 15.022}, "sites": [["Ca", "2a", 0, 0, 0.25], ["Ca", "2b", 0, 0, 0], ["Ca", "4f", "1/3", "2/3", 0.1424], ["Ta", "4f", "1/3", "2/3", 0.6499], ["O", "6h", 0.428, 0.0329, 0.25], ["O", "12i", 0.057, 0.3437, 0.598]], "relaxed_in": "r²SCAN", "starting_structure": "a calculated one from the Materials Project"}, "values": {"sites": {"Ca1": {"Vzz_1e21_V_per_m2": 4.42, "asymmetry": 0.0, "isotope": "43Ca", "quadrupole_coupling_size_MHz": 4.36, "highest_NQR_line_MHz": 0.935}, "Ca2": {"Vzz_1e21_V_per_m2": -2.02, "asymmetry": 0.0, "isotope": "43Ca", "quadrupole_coupling_size_MHz": 1.99, "highest_NQR_line_MHz": 0.426}, "Ca3": {"Vzz_1e21_V_per_m2": 3.84, "asymmetry": 0.0, "isotope": "43Ca", "quadrupole_coupling_size_MHz": 3.79, "highest_NQR_line_MHz": 0.812}, "Ta": {"Vzz_1e21_V_per_m2": 25.8, "asymmetry": 0.0, "isotope": "181Ta", "quadrupole_coupling_size_MHz": 1978, "highest_NQR_line_MHz": 424}, "O1": {"Vzz_1e21_V_per_m2": -3.31, "asymmetry": 0.83, "Vzz_axis": "at right angles to c", "isotope": "17O", "quadrupole_coupling_size_MHz": 2.05, "highest_NQR_line_MHz": 0.558}, "O2": {"Vzz_1e21_V_per_m2": 1.34, "asymmetry": 0.55, "Vzz_axis": "at 85° to its shortest bond (to Ta)", "isotope": "17O", "quadrupole_coupling_size_MHz": 0.831, "highest_NQR_line_MHz": 0.237}}}, "ground_state": {"method": "r²SCAN", "program": "dft", "energy_above_hull_meV_per_atom": 34, "magnetic_order": "none"}, "notes_on_the_results": {"notes": ["By Löwdin's projections, O1's p orbital along the axis of Vzz holds 1.74 electrons, and the two across it 1.66 each on average; O2's p orbital along the axis of Vzz holds 1.66 electrons, and the two across it 1.66 each on average. These counts move charge from anions to cations, so they compare only between sites with like neighbours, and to about 0.03 electron. In our tests an imbalance of under 0.2 electron followed the gradient poorly.", "Where the asymmetry is near 1, Vzz's sign and axis say little.", "The remaining notes are on the crystal's structure and ground state.", "The crystal's relaxation began in space group P-1 with 30 atoms in the primitive cell, and ended within 0.03 Å of the higher symmetry of space group P6_3/m.", "The crystal lies 34 meV per atom above another structure of this formula, one from the Materials Project in space group P2_1/c."]}, "run_times": {"this_property": ["r²SCAN single point with electric field gradients (30 atoms, 112 k-points): 18 s on 16 vCPUs (AMD EPYC).", "r²SCAN single point (30 atoms, 112 k-points): 31 s on 16 vCPUs (AMD EPYC).", "Together these used 13 vCPU-minutes."]}}